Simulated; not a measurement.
{"formula": "VWO4", "space_group": "P-1", "property": "magnetic ordering temperature, exchange couplings and magnons", "method": {"name": "r²SCAN+U (U = 1 eV on V and 3 eV on W) fit to collinear orders' energies, with a classical Monte Carlo", "program": "The DFT code and UppASD 6.0.2", "known_error": "On oxides and fluorides with a U it was mostly too low, and came within a quarter of the measured ordering temperature for 7 of 9 in our first test but only 1 of 11 in a second, where it gave 0.1 to 2 times the measured one, and it was far too high for a ferromagnetic iodide."}, "notes": ["The couplings are from the energies of collinear orders, with the relaxed crystal held. 26 runs were made, in cells of up to 24 atoms. The k-meshes have 36 to 72 points.", "The magnons are from linear spin-wave theory without anisotropy.", "The Curie–Weiss temperature is much rougher than an ordering temperature, and can have the wrong sign where couplings compete.", "A coupling's neighbours are the number of such pairs that an atom of its first site has, on average.", "With a U the couplings and magnons may still be too strong. Classical spins order too low, which can hide that in the temperature.", "The values leave out spin–orbit coupling.", "The remaining notes are on the crystal's structure and ground state.", "The gap in r²SCAN+U may be too narrow, but a U on Mo or W can also open a gap in a crystal that is really a metal.", "The magnetic orders were compared without spin–orbit coupling, which is strong on W, and can change which is lowest.", "r²SCAN+U can choose the wrong magnetic order, or give one to a crystal that really has none."], "caution": "The crystal's structure or ground state is in some doubt; see the notes after the results.", "values": {"neel_temperature_K": 114, "mean_field_temperature_K": 179, "curie_weiss_temperature_K": 58, "model_keeps_the_order": true, "magnon_bandwidth_meV": 120, "fastest_magnon_speed_km_per_s": 8.8, "slowest_magnon_speed_km_per_s": 4.5, "mean_spins_with_what_they_induce_μB": {"V": 2.0, "W": 1.0}, "chief_couplings": [{"pair": "V–V", "distance_Å": 2.99, "neighbours": 1, "spins": "opposed", "J_meV": -13.6}, {"pair": "V–V", "distance_Å": 3.15, "neighbours": 1, "spins": "parallel", "J_meV": -6.5}, {"pair": "V–V", "distance_Å": 4.57, "neighbours": 1, "spins": "parallel", "J_meV": 1.0}, {"pair": "V–V", "distance_Å": 4.61, "neighbours": 2, "spins": "parallel", "J_meV": 1.1}, {"pair": "W–W", "distance_Å": 3.14, "neighbours": 1, "spins": "parallel", "J_meV": 2.7}, {"pair": "W–W", "distance_Å": 3.17, "neighbours": 1, "spins": "opposed", "J_meV": 1.6}, {"pair": "W–W", "distance_Å": 4.58, "neighbours": 1, "spins": "opposed", "J_meV": -1.5}, {"pair": "V–W", "distance_Å": 3.5, "neighbours": 1, "spins": "parallel", "J_meV": 13.1}, {"pair": "V–W", "distance_Å": 3.56, "neighbours": 1, "spins": "parallel", "J_meV": 3.7}, {"pair": "V–W", "distance_Å": 3.56, "neighbours": 1, "spins": "parallel", "J_meV": 1.9}, {"pair": "V–W", "distance_Å": 3.58, "neighbours": 1, "spins": "parallel", "J_meV": 11.7}, {"pair": "V–W", "distance_Å": 3.6, "neighbours": 1, "spins": "opposed", "J_meV": 2.5}, {"pair": "V–W", "distance_Å": 3.62, "neighbours": 1, "spins": "parallel", "J_meV": 3.0}, {"pair": "V–W", "distance_Å": 3.65, "neighbours": 1, "spins": "opposed", "J_meV": -4.9}, {"pair": "V–W", "distance_Å": 3.67, "neighbours": 1, "spins": "parallel", "J_meV": 3.8}]}, "structure": {"cell": {"a": 4.61, "b": 5.147, "c": 5.496, "alpha": 88.43, "beta": 90.14, "gamma": 89.74}, "sites": [["V", "2i", -0.0075, 0.2546, 0.1525], ["W", "2i", 0.4984, 0.7566, 0.3334], ["O", "2i", 0.2255, 0.5899, 0.1257], ["O", "2i", 0.2298, 0.0967, 0.8717], ["O", "2i", 0.2743, 0.0787, 0.3769], ["O", "2i", 0.2853, 0.5924, 0.621]], "relaxed_in": "r²SCAN+U (U = 1 eV on V and 3 eV on W)", "starting_structure": "a calculated one from the Open Quantum Materials Database"}, "ground_state": {"method": "r²SCAN+U", "program": "dft", "energy_above_hull_meV_per_atom": 35, "magnetic_order": "antiferromagnetic"}, "notes_on_the_results": {"notes": ["They are fitted to E = −Σ J e·e over pairs of unit vectors, so a positive J favours parallel spins. There are 16 couplings, out to 4.6 Å, which take in those of longer bonds. Of the couplings, 1 is too small to tell from none, and taken as none. The fit misses the energies by 0.25 meV per spin, where those energies span 44 meV per spin.", "All of one atom's couplings add up to: V +50.0, W +42.1 meV. In such a sum each counts as positive where it favours this order. In the model, parallel spins lie 9.1 meV per spin above this order, with the structure held.", "In the model this order is stable against every small turn, so no spiral, canting or other order lies lower.", "With the same couplings, quantum spins that all had one S would have mean-field and Curie–Weiss temperatures (S + 1)/S times as large as these classical ones. But the model's moments differ in size, and if the real spins do too, no such factor holds.", "The remaining notes are on the crystal's structure and ground state.", "The crystal lies 35 meV per atom above another structure of this formula, one built by analogy with a form of CrWO₄, in space group Cmmm.", "A U works against bonds between atoms of Mo or W, and favours moments in their place: in our tests with r²SCAN, it removed the pairs of MoO₂'s measured structure, and took the real La₂Mo₂O₇ from 9 to 67 meV per atom above the hull. Here such atoms have moments and lie near enough to bond, so those moments, the structure and any gap may be false, and the crystal may seem more stable than it is."]}, "run_times": {"this_property": ["r²SCAN+U single point, 21 runs (24 atoms, spin-polarised): from 9 s (40 k-points) to 25 s (48 k-points) on 16 vCPUs (AMD EPYC), summing to 5.1 min.", "r²SCAN+U single point, 5 runs (12 atoms, 72 k-points, spin-polarised): 24 to 39 s each on 4 vCPUs (AMD EPYC), summing to 2.7 min.", "UppASD, classical Heisenberg Monte Carlo temperature scan with the model's ground state and spin waves (8 spins and 48 couplings per cell, supercells of some thousands of spins): 28 s on 16 vCPUs (AMD EPYC).", "Together these used 1.7 vCPU-hours."]}}